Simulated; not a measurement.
{"title": "Electromigration barriers: the Si adatom on RuSi(211)", "crystal": {"formula": "RuSi", "structure": "CsCl type", "space group": "Pm-3m (221)", "r²SCAN conventional cell's edges in Å, and its angles": [2.914, 2.914, 2.914, 90.0, 90.0, 90.0]}, "face": "An ideal cut, bare and relaxed, with no search for a reconstruction or segregation. It has Ru and Si outermost.", "method": "Plane-wave PAW DFT, in a periodic slab of 96 atoms, 8.2 Å thick, with its lowest layers held, about 15 Å of vacuum and a dipole correction, at the perfect crystal's lattice at 0 K, with no spin–orbit coupling or zero-point energy. The learned potential PET-MAD proposed the starting structures, and gives none of the values. Structures and vibrations are r²SCAN's, without spin, with 0.25 eV of Gaussian smearing and k-points about 0.25 Å⁻¹ apart. Energies are single points on an interpolated mesh that is twice as fine, extrapolated from 0.15 eV of smearing to none, each with a search for lower electronic and magnetic states at 0.31 Å⁻¹. PBEsol and RPBE take those structures, scaled to their own volumes of the crystal. The smooth cutoff's middle is 450 eV in r²SCAN and 360 eV in the others.", "lab_check": "This method missed its lab check. The main method differed from 11 measured barriers of a metal's own adatom, on faces of Al, Cu, Ir, Rh and W, by 22% on average (9 too high), and gave no value for 1 more. Our limit for passing is 20%. Vacancies, formation energies and compounds' faces are unchecked.", "our_tests": "In r²SCAN, on pure metals, larger slabs moved 47 defects' easiest barriers on average by 5% of their mean size (0.29 eV at most, and 8 by over 10%), their formation energies by 10% (0.22 eV, and 22), and 39 activation energies by 4% (0.28 eV, and 7). Denser k-points moved barriers and activation energies by under 1% on average, and δD's prefactor by up to twofold. Compounds' faces weren't tested so. A search can miss a lower form or route. ", "about": "As this defect travels it carries 1 Si atom with it. A migration barrier is the highest saddle of the lowest route found on which the defect advances without end, over the lowest form that has the same atoms, which needn't lie on that route. How much it carries depends on its number too, so the activation energy adds its formation energy, with atoms taken from or given to the bulk. That is an effective energy at 300 °C, with the chemical potentials that the bulk's single defects set at the exact composition. δD is its number per area in equilibrium, with its vibrations' entropy, times its diffusion coefficient and an atom's volume, on a terrace with no steps or thermal expansion. Neither δD nor the activation energy is given where it forms for under 0.15 eV in this slab, since a face with so cheap a defect wouldn't stay as it was cut. Rates are from classical harmonic transition-state theory, with the forms in equilibrium with each other, and are poor for barriers under about 0.15 eV. All methods use r²SCAN's vibrations of all the free atoms, in which any mode under 0.8 THz counts as that, but for a saddle's unstable one. Diffusion is that of a walk on the listed hops. A hop with no prefactor of its own takes that of r²SCAN's limiting one, and a form with no vibrations of its own takes the entropy of r²SCAN's lowest. The walk's count of parallel paths can be threefold off. The temperatures stand for a working chip, an accelerated test and the hottest step in making its wiring, at zero pressure. The current's force isn't calculated here. Lengths are in Å, volumes in Å³, charges in e and moments in μB. Bader charges are rough, and are left out where the program found their basins unstable.", "search": {"about": "The potential tried the extra atom's hops, alone and in exchange with a neighbour. The defect could have at most two further misplaced atoms or empty sites, within about 5 Å, and no deeper than 1.6 Å. It sought no saddle over 7 eV. r²SCAN screened the likely hops by single points, and refined the lowest routes by climbing-image elastic bands.", "on the potential": {"forms": 7, "elastic bands": 46}, "in r²SCAN": {"single points": 11, "relaxations": 3, "elastic bands": 4}}, "effective formation energy of its lowest form, eV": {"RPBE": -0.7}, "supercell": [[12.362, 0.0, 0.0], [0.0, 10.0935, 0.0], [0.0, 0.0, 23.0]], "top layers of the clean face, in r²SCAN": {"Si": {"mean Bader charge": 0.62}, "Ru": {"mean Bader charge": -0.81}}, "forms, with energies over each method's lowest": [{"form": 1, "energy, eV": {"r²SCAN": 0.0, "PBEsol": 0.0, "RPBE": 0.0}, "in r²SCAN": {"parts": [{"part": "Si adatom", "height over the top": 1.09, "straight beneath": "Ru, 4.5 down", "neighbours": {"Ru": "2 at 2.35, 1 at 2.54", "Si": "1 at 2.50"}, "Bader charge": 0.51}], "structure": {"elements, in order": "Si18Ru18Si31Ru30", "positions": [[2.0603, 0.8411, 6.5], [0.0, 2.5234, 7.6895], [2.0603, 4.2056, 8.8791], [2.0603, 5.8879, 6.5], [0.0, 7.5702, 7.6895], [2.0603, 9.2524, 8.8791], [6.181, 0.8411, 6.5], [4.1207, 2.5234, 7.6895], [6.181, 4.2056, 8.8791], [6.181, 5.8879, 6.5], [4.1207, 7.5702, 7.6895], [6.181, 9.2524, 8.8791], [10.3017, 0.8411, 6.5], [8.2413, 2.5234, 7.6895], [10.3017, 4.2056, 8.8791], [10.3017, 5.8879, 6.5], [8.2413, 7.5702, 7.6895], [10.3017, 9.2524, 8.8791], [2.0603, 3.3645, 6.5], [0.0, 0.0, 7.6895], [2.0603, 1.6823, 8.8791], [2.0603, 8.4113, 6.5], [0.0, 5.0468, 7.6895], [2.0603, 6.7291, 8.8791], [6.181, 3.3645, 6.5], [4.1207, 0.0, 7.6895], [6.181, 1.6823, 8.8791], [6.181, 8.4113, 6.5], [4.1207, 5.0468, 7.6895], [6.181, 6.7291, 8.8791], [10.3017, 3.3645, 6.5], [8.2413, 0.0, 7.6895], [10.3017, 1.6823, 8.8791], [10.3017, 8.4113, 6.5], [8.2413, 5.0468, 7.6895], [10.3017, 6.7291, 8.8791], [-0.0054, 0.8147, 9.9956], [2.0604, 2.4943, 11.2751], [-0.0017, 4.1981, 12.4125], [2.0604, 0.8672, 13.6643], [0.0243, 2.4415, 14.7156], [-0.0018, 5.8577, 9.9927], [2.0603, 7.5159, 11.2584], [0.0135, 9.2203, 12.4163], [2.0604, 5.8489, 13.8483], [-0.0407, 7.4679, 14.7005], [4.1261, 0.8147, 9.9956], [6.186, 2.4875, 11.2834], [4.1225, 4.1983, 12.4124], [6.2113, 0.8319, 13.8102], [4.0968, 2.4415, 14.7156], [4.1225, 5.8578, 9.9927], [6.1772, 7.5371, 11.2861], [4.1073, 9.2203, 12.4161], [6.1978, 5.857, 13.7807], [4.1614, 7.4681, 14.7003], [8.2413, 0.8126, 9.9984], [10.2966, 2.4876, 11.2836], [8.2413, 4.19, 12.4247], [10.2712, 0.8313, 13.808], [8.241, 2.4659, 14.7028], [8.2413, 5.8621, 9.9977], [10.3055, 7.5371, 11.286], [8.2414, 9.2416, 12.4182], [10.2851, 5.857, 13.7813], [8.2414, 7.5158, 14.6962], [2.0602, -0.4619, 15.778], [-0.0051, 3.3374, 10.0437], [2.0603, 10.0488, 11.2479], [-0.0037, 1.6353, 12.363], [2.0605, 3.2878, 13.5659], [0.0343, 10.0339, 14.6645], [0.0034, 8.3951, 10.0373], [2.0604, 5.0098, 11.2077], [0.0136, 6.6971, 12.3449], [2.0601, 8.2743, 13.6264], [-0.0216, 5.0007, 14.6358], [4.1258, 3.3374, 10.0436], [6.1821, 10.0643, 11.2118], [4.1245, 1.6353, 12.3628], [6.1713, 3.2694, 13.5737], [4.0861, 10.0339, 14.6643], [4.1172, 8.3951, 10.0373], [6.1819, 5.0219, 11.2207], [4.107, 6.6973, 12.345], [6.1614, 8.3359, 13.5703], [4.1424, 5.0009, 14.6357], [8.2413, 3.3444, 10.0453], [10.3006, 10.0644, 11.212], [8.2413, 1.6457, 12.3585], [10.3113, 3.2692, 13.5741], [8.2415, 10.0438, 14.6483], [8.2414, 8.386, 10.0421], [10.3007, 5.0217, 11.2209], [8.2414, 6.705, 12.3622], [10.3215, 8.3356, 13.5702], [8.2413, 5.0012, 14.6426]]}}}, {"form": 2, "energy, eV": {"r²SCAN": 0.49, "PBEsol": 0.51, "RPBE": 0.43}, "in r²SCAN": {"parts": [{"part": "Si adatom", "height over the top": 1.1, "straight beneath": "Ru, 6.9 down", "neighbours": {"Si": "1 at 2.38, 2 at 2.60", "Ru": "2 at 2.62, 1 at 2.92"}}]}}, {"form": 3, "energy, eV": {"r²SCAN": 1.44, "PBEsol": 1.56, "RPBE": 1.27}, "in r²SCAN": {"parts": [{"part": "Si adatom", "height over the top": 1.94, "straight beneath": "Si, 6.6 down", "neighbours": {"Ru": "1 at 2.22", "Si": "1 at 2.43"}}]}}], "hops, with energies likewise": [{"hop": 1, "from form": 2, "to form": 1, "moves": ["Si goes 1.76 Å"], "saddle, eV": {"r²SCAN": 0.52, "PBEsol": 0.5, "RPBE": 0.44}}, {"hop": 2, "from form": 1, "to form": 2, "moves": ["Si goes 3.29 Å"], "saddle, eV": {"r²SCAN": 1.17, "PBEsol": 1.16, "RPBE": 1.02}, "r²SCAN Vineyard prefactor from form 1, THz": 10.0}, {"hop": 3, "from form": 1, "to form": 1, "moves": ["Si goes 4.12 Å"], "saddle, eV": {"r²SCAN": 1.4, "PBEsol": 1.54, "RPBE": 1.25}, "r²SCAN Vineyard prefactor from form 1, THz": 13.0}, {"hop": 4, "from form": 3, "to form": 1, "moves": ["Si goes 2.63 Å"], "saddle, eV": {"r²SCAN": 1.44, "PBEsol": 1.56, "RPBE": 1.27}, "note": "Its highest point is an end."}], "directions": {"along [01-1]": {"the hops in one period of r²SCAN's route, each in some orientation and sense": [3], "limiting hop": {"r²SCAN": 3, "PBEsol": 3, "RPBE": 3}, "migration barrier, eV": {"r²SCAN": 1.4, "PBEsol": 1.54, "RPBE": 1.25, "spread": "0.29 eV, or 21% of their mean size"}, "rates": {"r²SCAN unstable mode, i THz": 0.8, "r²SCAN Vineyard prefactor from form 1, in the fixed cell, THz": 13.0, "log10 of the passages over one such saddle each way, per second, over the number of defects in the lowest form": {"100 °C": {"r²SCAN": -5.9, "PBEsol": -7.7, "RPBE": -3.8, "spread": 3.9}, "300 °C": {"r²SCAN": 0.8, "PBEsol": -0.5, "RPBE": 2.1, "spread": 2.6}, "400 °C": {"r²SCAN": 2.6, "PBEsol": 1.6, "RPBE": 3.7, "spread": 2.1}}}, "log10 of the defect's own diffusion coefficient at 300 °C, in cm²/s": {"r²SCAN": -13.9, "PBEsol": -15.1, "RPBE": -12.5}, "limiting saddle, in r²SCAN": {"moving atoms": [{"element": "Si", "off the straight line": 1.13, "neighbours": {"Ru": "1 at 2.27", "Si": "1 at 2.36"}, "Bader charge": 0.44}], "structure": {"elements, in order": "Si18Ru18Si31Ru30", "positions": [[2.0603, 0.8411, 6.5], [0.0, 2.5234, 7.6895], [2.0603, 4.2056, 8.8791], [2.0603, 5.8879, 6.5], [0.0, 7.5702, 7.6895], [2.0603, 9.2524, 8.8791], [6.181, 0.8411, 6.5], [4.1207, 2.5234, 7.6895], [6.181, 4.2056, 8.8791], [6.181, 5.8879, 6.5], [4.1207, 7.5702, 7.6895], [6.181, 9.2524, 8.8791], [10.3017, 0.8411, 6.5], [8.2413, 2.5234, 7.6895], [10.3017, 4.2056, 8.8791], [10.3017, 5.8879, 6.5], [8.2413, 7.5702, 7.6895], [10.3017, 9.2524, 8.8791], [2.0603, 3.3645, 6.5], [0.0, 0.0, 7.6895], [2.0603, 1.6823, 8.8791], [2.0603, 8.4113, 6.5], [0.0, 5.0468, 7.6895], [2.0603, 6.7291, 8.8791], [6.181, 3.3645, 6.5], [4.1207, 0.0, 7.6895], [6.181, 1.6823, 8.8791], [6.181, 8.4113, 6.5], [4.1207, 5.0468, 7.6895], [6.181, 6.7291, 8.8791], [10.3017, 3.3645, 6.5], [8.2413, 0.0, 7.6895], [10.3017, 1.6823, 8.8791], [10.3017, 8.4113, 6.5], [8.2413, 5.0468, 7.6895], [10.3017, 6.7291, 8.8791], [-0.0003, 0.8126, 9.9958], [2.0637, 2.4819, 11.2762], [-0.0004, 4.1869, 12.4168], [2.055, 0.8079, 13.7454], [0.0239, 2.4523, 14.6922], [0.0001, 5.8609, 9.9956], [2.0619, 7.5301, 11.2874], [0.0089, 9.2323, 12.4119], [2.0667, 5.8382, 13.7784], [-0.0018, 7.4918, 14.6932], [4.1218, 0.8127, 9.9919], [6.1862, 2.4799, 11.2746], [4.123, 4.1858, 12.4028], [6.1868, 0.831, 13.8595], [4.1326, 2.4289, 14.7083], [4.1215, 5.8615, 9.9989], [6.1774, 7.5392, 11.2931], [4.1151, 9.2333, 12.434], [6.1805, 5.8414, 13.7656], [4.1239, 7.3892, 14.7425], [8.2386, 0.8105, 9.9981], [10.2975, 2.4848, 11.2883], [8.24, 4.191, 12.414], [10.3109, 0.7878, 13.7377], [8.2098, 2.4551, 14.691], [8.2398, 5.8628, 9.9963], [10.3015, 7.5312, 11.2859], [8.2306, 9.2388, 12.4138], [10.3066, 5.8434, 13.7843], [8.2441, 7.5021, 14.6893], [3.7659, -1.2676, 16.5766], [-0.0047, 3.3468, 10.0389], [2.0529, 10.0621, 11.2186], [-0.0068, 1.6467, 12.3466], [2.0628, 3.2618, 13.5581], [0.0009, 10.0446, 14.6331], [-0.001, 8.389, 10.0365], [2.0595, 5.012, 11.2163], [0.0032, 6.691, 12.3484], [2.0674, 8.3054, 13.5766], [0.0061, 4.9922, 14.6361], [4.1223, 3.3521, 10.025], [6.1872, 10.0566, 11.2122], [4.1263, 1.6452, 12.3253], [6.1838, 3.2647, 13.552], [4.0919, 10.0734, 14.7054], [4.1172, 8.3884, 10.046], [6.1856, 5.0187, 11.2147], [4.1213, 6.6839, 12.3584], [6.1538, 8.3248, 13.5859], [4.1238, 4.9463, 14.6296], [8.2436, 3.3459, 10.0359], [10.3023, 10.056, 11.221], [8.2485, 1.6456, 12.3453], [10.3019, 3.2624, 13.588], [8.2641, 10.0464, 14.633], [8.2465, 8.3875, 10.0349], [10.2952, 5.0148, 11.2296], [8.2316, 6.7071, 12.3557], [10.3092, 8.3089, 13.5755], [8.2429, 4.9989, 14.6316]]}}}, "across [01-1]": {"the hops in one period of r²SCAN's route, each in some orientation and sense": [2, 1], "limiting hop": {"r²SCAN": 2, "PBEsol": 2, "RPBE": 2}, "migration barrier, eV": {"r²SCAN": 1.17, "PBEsol": 1.16, "RPBE": 1.02, "spread": "0.15 eV, or 14% of their mean size"}, "rates": {"r²SCAN unstable mode, i THz": 3.4, "r²SCAN Vineyard prefactor from form 1, in the fixed cell, THz": 10.0, "log10 of the passages over one such saddle each way, per second, over the number of defects in the lowest form": {"100 °C": {"r²SCAN": -2.9, "PBEsol": -2.7, "RPBE": -0.8, "spread": 2.1}, "300 °C": {"r²SCAN": 2.7, "PBEsol": 2.8, "RPBE": 4.0, "spread": 1.3}, "400 °C": {"r²SCAN": 4.2, "PBEsol": 4.3, "RPBE": 5.4, "spread": 1.2}}}, "log10 of the defect's own diffusion coefficient at 300 °C, in cm²/s": {"r²SCAN": -11.9, "PBEsol": -11.8, "RPBE": -10.6}, "limiting saddle, in r²SCAN": {"moving atoms": [{"element": "Si", "off the straight line": 0.18, "neighbours": {"Si": "2 at 2.44, 1 at 2.96", "Ru": "1 at 2.51"}, "Bader charge": 0.07}], "structure": {"elements, in order": "Si18Ru18Si31Ru30", "positions": [[2.0603, 0.8411, 6.5], [0.0, 2.5234, 7.6895], [2.0603, 4.2056, 8.8791], [2.0603, 5.8879, 6.5], [0.0, 7.5702, 7.6895], [2.0603, 9.2524, 8.8791], [6.181, 0.8411, 6.5], [4.1207, 2.5234, 7.6895], [6.181, 4.2056, 8.8791], [6.181, 5.8879, 6.5], [4.1207, 7.5702, 7.6895], [6.181, 9.2524, 8.8791], [10.3017, 0.8411, 6.5], [8.2413, 2.5234, 7.6895], [10.3017, 4.2056, 8.8791], [10.3017, 5.8879, 6.5], [8.2413, 7.5702, 7.6895], [10.3017, 9.2524, 8.8791], [2.0603, 3.3645, 6.5], [0.0, 0.0, 7.6895], [2.0603, 1.6823, 8.8791], [2.0603, 8.4113, 6.5], [0.0, 5.0468, 7.6895], [2.0603, 6.7291, 8.8791], [6.181, 3.3645, 6.5], [4.1207, 0.0, 7.6895], [6.181, 1.6823, 8.8791], [6.181, 8.4113, 6.5], [4.1207, 5.0468, 7.6895], [6.181, 6.7291, 8.8791], [10.3017, 3.3645, 6.5], [8.2413, 0.0, 7.6895], [10.3017, 1.6823, 8.8791], [10.3017, 8.4113, 6.5], [8.2413, 5.0468, 7.6895], [10.3017, 6.7291, 8.8791], [0.0, 0.8149, 9.9955], [2.0603, 2.4819, 11.2768], [0.0015, 4.1978, 12.4186], [2.0603, 0.8266, 13.7385], [0.0237, 2.4501, 14.7057], [-0.004, 5.8593, 10.0002], [2.0603, 7.5179, 11.2371], [0.0113, 9.2456, 12.4136], [2.0602, 5.8634, 13.7779], [-0.0153, 7.4822, 14.7385], [4.1206, 0.815, 9.9955], [6.1847, 2.4849, 11.2916], [4.1191, 4.1978, 12.4186], [6.1668, 0.799, 13.7962], [4.097, 2.4501, 14.7057], [4.1247, 5.8594, 10.0002], [6.1797, 7.5326, 11.2918], [4.1093, 9.2456, 12.4136], [6.18, 5.8348, 13.7699], [4.136, 7.4822, 14.7384], [8.2413, 0.8137, 9.9986], [10.2979, 2.4849, 11.2916], [8.2413, 4.1848, 12.4227], [10.3157, 0.7991, 13.7962], [8.2412, 2.4594, 14.6903], [8.2413, 5.8624, 9.9981], [10.303, 7.5326, 11.2919], [8.2413, 9.2367, 12.4278], [10.3025, 5.835, 13.7699], [8.2413, 7.509, 14.6869], [2.0604, -2.2307, 15.9657], [-0.0077, 3.3431, 10.0423], [2.0603, 10.0741, 11.2003], [-0.0065, 1.6417, 12.355], [2.0603, 3.2735, 13.557], [0.0315, 10.0376, 14.6445], [-0.0051, 8.3919, 10.0332], [2.0603, 5.0069, 11.2083], [0.0077, 6.6969, 12.3434], [2.0603, 8.3477, 13.5017], [0.0004, 4.9945, 14.6445], [4.1283, 3.3431, 10.0424], [6.1844, 10.0561, 11.2234], [4.1271, 1.6417, 12.355], [6.1676, 3.2676, 13.5866], [4.089, 10.0376, 14.6446], [4.1258, 8.392, 10.0332], [6.189, 5.0151, 11.2263], [4.113, 6.697, 12.3434], [6.1631, 8.3143, 13.5862], [4.12, 4.9945, 14.6445], [8.2413, 3.3448, 10.0384], [10.2982, 10.056, 11.2234], [8.2413, 1.6508, 12.3542], [10.315, 3.2676, 13.5866], [8.2413, 10.0572, 14.6398], [8.2413, 8.3894, 10.0381], [10.2936, 5.015, 11.2263], [8.2413, 6.7028, 12.3592], [10.3195, 8.3143, 13.5862], [8.2413, 5.0005, 14.6383]]}}}}, "for reference, copper's adatom on (111), calculated alike": {"migration barrier, eV": {"r²SCAN": 0.05, "PBEsol": 0.05, "RPBE": 0.05}, "activation energy, with its formation, eV": {"r²SCAN": 0.94, "PBEsol": 0.99, "RPBE": 0.75}}, "doubts": ["In r²SCAN the Ru vacancy on (211) forms for under 0.15 eV, so in equilibrium this face wouldn't stay as it was cut.", "Some of these results are doubtful; see the notes after them."], "notes_on_the_results": {"doubts": ["In r²SCAN the Si adatom on (211) forms for under 0.15 eV, so in equilibrium this face wouldn't stay as it was cut."]}, "run_times": ["r²SCAN relaxation of the crystal, and its stresses in each functional, in the DFT code (2 atoms): 18 s on 16 vCPUs (AMD EPYC).", "r²SCAN relaxation of the clean face in the DFT code (16 atoms): 13 s on 16 vCPUs (AMD EPYC).", "r²SCAN relaxation (96 atoms): 30 s on 16 vCPUs (AMD EPYC).", "r²SCAN single point, with a search for lower electronic states, in the DFT code, 7 runs (96 to 97 atoms): 28 to 36 s each on one H100.", "PBEsol single point, with a search for lower electronic states, in the DFT code, 7 runs (96 to 97 atoms): 15 to 20 s each on one H100.", "RPBE single point, with a search for lower electronic states, in the DFT code, 7 runs (96 to 97 atoms): 15 to 36 s each on one H100.", "r²SCAN vibrations in the DFT code (96 atoms): 65 s on one H100.", "search for forms and paths on a learned potential (97 atoms): 858 s on 16 vCPUs (AMD EPYC).", "r²SCAN single points on proposed structures in the DFT code, 2 runs (97 atoms): 14 to 16 s each on one H100.", "r²SCAN relaxation, 3 runs (97 atoms): 10 to 18 s each on one H100.", "r²SCAN climbing-image elastic band in the DFT code, 4 runs (97 atoms): 27 to 43 s each on one H100.", "r²SCAN vibrations, for some of the atoms, in the DFT code, 10 runs (97 atoms): 101 to 155 s each on one H100."]}